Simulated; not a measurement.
{"formula": "WCl6", "space_group": "P-3m1", "property": "effective masses", "method": {"name": "r²SCAN+rVV10 without spin–orbit coupling or phonons, as the bare bands' conductivity masses, averaged over each edge's carriers at 300 K", "program": "The DFT code and BoltzTraP2 26.3.1", "known_error": "We have no test on crystals of molecules, whose masses depend strongly on the functional, and whose real carriers often hop as small polarons."}, "notes": ["A carrier's mass is the harmonic mean over directions.", "The distance to the next band is the least at one k-point, among the states within 0.1 eV of the edge.", "Spin–orbit coupling on its heavy atoms can change the masses markedly."], "caution": "The crystal's structure or ground state is in some doubt; see the notes after the results.", "structure": {"cell": {"a": 10.423, "c": 5.618}, "sites": [["W", "1a", 0, 0, 0], ["W", "2d", "1/3", "2/3", 0.4877], ["Cl", "6i", 0.1037, 0.8963, 0.2353], ["Cl", "6i", 0.2297, 0.7703, 0.7234], ["Cl", "6i", 0.437, 0.563, 0.2521]], "relaxed_in": "r²SCAN+rVV10", "starting_structure": "a calculated one from the Materials Project"}, "values": {"electron_mass_mₑ": 1.3, "electron_masses_by_direction_mₑ": {"in the ab plane": 2.1, "along c": 0.72}, "electron_density_of_states_mass_mₑ": 1.3, "effective_density_of_conduction_states_at_300_K_per_cm3": 3.8e+19, "conduction_bottom_at": "Γ", "distance_to_the_next_conduction_band_eV": 0.12, "hole_mass_mₑ": 2.7, "hole_masses_by_direction_mₑ": {"in the ab plane": 2.5, "along c": 3.0}, "hole_density_of_states_mass_mₑ": 3.7, "effective_density_of_valence_states_at_300_K_per_cm3": 1.8e+20, "valence_top_at": "Γ", "distance_to_the_next_valence_band_eV": 0.0}, "ground_state": {"method": "r²SCAN+rVV10", "program": "dft", "energy_above_hull_meV_per_atom": 0, "magnetic_order": "none"}, "notes_on_the_results": {"notes": ["Two bands meet at the valence top.", "The remaining notes are on the crystal's structure and ground state.", "In our tests on crystals of molecules, so narrow a gap in r²SCAN+rVV10 was typically 25 to 40% narrower than HSE06's."]}, "run_times": {"this_property": ["r²SCAN+rVV10 single point with band energies, 5 runs (21 atoms, 36 k-points): from 15 s (bands at 23 k-points) to 41 s (bands at 320 k-points) on 16 vCPUs, summing to 2.1 min.", "BoltzTraP2, band interpolation and Boltzmann transport (21 atoms, 17 bands, 165 irreducible k-points): 5 s on 4 vCPUs (AMD EPYC).", "Together these used 34 vCPU-minutes."]}}